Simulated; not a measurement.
{"formula": "CaV(AsO4)2", "space_group": "C2/m", "property": "phonon spectrum", "method": {"name": "harmonic phonons by finite displacements in r²SCAN+U", "program": "Our DFT code for the forces and phonopy 4.13 for the interpolation, with our own scripts for the force constants and sums", "known_error": "In our tests of r²SCAN, 11 of 136 crystals with a measured structure had an imaginary mode, and in 7 crystals whose lowest mode was at 20i to 73i cm⁻¹, VASP's lay within 9 cm⁻¹ of it."}, "notes": ["The force constants are from frozen waves at 8 distinct wavevectors, on a superlattice that is at least 9 Å across.", "Its magnetic state has less symmetry than its space group, as has any distortion that comes with it, which can split modes, and where it makes two kinds of one named point, the softer is listed.", "The LO–TO splitting is from Born charges and ε∞ found by perturbation theory in our DFT code with PBEsol+U, on the crystal as relaxed in PBEsol+U, with a U of 2.4 eV on V, so the longitudinal modes and the highest frequency are less sure than the rest.", "The optical frequencies at Γ are without the shift of the longitudinal modes.", "The zone's boundary is listed only where a wave doubles the cell.", "The dispersion's lines are in the reciprocal axes of the conventional cell, and run from Γ up to the wave that doubles the primitive cell. A point with * is interpolated, which is least sure for the lowest branches, and can make a real mode imaginary. At ζ = 0 the longitudinal modes have their shift for that direction. On a superlattice under 10 Å across, a low mode with * can be off by half or more, as one was in our test of HfVGe. The moments make some equivalent directions unlike. Each line is only one of those, and its indices don't say which.", "A negative frequency is an imaginary one.", "Wavevectors q are in the reciprocal axes of the conventional cell.", "The remaining notes are on the crystal's structure and ground state.", "r²SCAN+U can choose the wrong magnetic order, or give one to a crystal that really has none.", "A U can give moments to a compound with one d electron that really has none, as it does the metal SrVO₃, and VO₂, whose ions really pair."], "caution": "Some of these results are doubtful; see the notes after them.", "values": {"has_imaginary_modes": true, "most_imaginary_frequency_cm-1": -58, "most_imaginary_at": "q = (0, 0, 1/2)", "highest_frequency_cm-1": 952, "optical_frequencies_at_gamma_cm-1": [-16, 124, 158, 159, 170, 176, 186, 197, 234, 267, 273, 277, 284, 309, 332, 352, 368, 371, 391, 411, 427, 447, 472, 528, 530, 743, 744, 750, 773, 824, 889, 908, 936], "highest_longitudinal_frequency_at_gamma_cm-1": 951, "frequencies_at_zone_boundary_cm-1": {"q = (0, 0, 1/2)": [-58, 63, 79, 88, 111, 115, 128, 184, 195, 221, 225, 246, 257, 262, 273, 293, 302, 339, 347, 368, 370, 390, 412, 427, 446, 493, 530, 583, 744, 747, 749, 772, 871, 888, 937, 943], "q = (1, 0, 1/2)": [-39, 88, 103, 129, 132, 141, 147, 182, 195, 211, 216, 229, 236, 265, 271, 288, 290, 309, 332, 359, 370, 428, 429, 437, 457, 491, 510, 599, 725, 744, 771, 841, 843, 911, 914, 928], "q = (1, 0, 0)": [37, 53, 100, 129, 131, 133, 156, 177, 183, 195, 215, 227, 252, 269, 285, 291, 294, 302, 317, 352, 386, 428, 434, 451, 464, 468, 525, 592, 723, 743, 772, 838, 849, 904, 922, 930], "q = (1/2, 1/2, 0)": [54, 77, 99, 120, 143, 158, 162, 177, 185, 231, 242, 247, 251, 259, 285, 290, 291, 317, 323, 365, 371, 387, 391, 465, 471, 483, 497, 567, 721, 760, 778, 832, 847, 913, 918, 924], "q = (1/2, 1/2, 1/2)": [86, 91, 107, 111, 142, 150, 170, 177, 214, 218, 225, 235, 260, 264, 272, 285, 302, 314, 328, 361, 375, 390, 391, 448, 450, 497, 515, 564, 721, 759, 781, 833, 835, 903, 926, 926]}, "dispersion_cm-1": {"(ζ, 0, 0)": {"ζ = 0": [-16, 0, 0, 0, 124, 158, 159, 170, 176, 186, 197, 234, 268, 277, 284, 309, 316, 352, 368, 371, 386, 391, 411, 427, 447, 502, 528, 555, 743, 750, 773, 821, 865, 889, 936, 939], "ζ = 1/2*": [38, 53, 78, 88, 127, 136, 150, 165, 184, 197, 198, 249, 257, 266, 283, 285, 303, 331, 342, 363, 387, 412, 431, 431, 458, 481, 522, 583, 732, 744, 773, 833, 854, 897, 929, 940], "ζ = 1": [37, 53, 100, 129, 131, 133, 156, 177, 183, 195, 215, 227, 252, 269, 285, 291, 294, 302, 317, 352, 386, 428, 434, 451, 464, 468, 525, 592, 723, 743, 772, 838, 849, 904, 922, 930]}, "(0, ζ, 0)": {"ζ = 0": [0, 0, 0, 77, 124, 158, 159, 172, 176, 186, 197, 235, 267, 273, 284, 309, 332, 352, 368, 371, 391, 393, 411, 427, 457, 472, 528, 530, 744, 750, 773, 824, 873, 889, 908, 936], "ζ = 1/2*": [76, 91, 116, 120, 136, 154, 166, 174, 184, 235, 236, 242, 261, 264, 282, 284, 302, 323, 327, 351, 370, 378, 410, 458, 470, 476, 522, 552, 738, 741, 778, 827, 856, 909, 916, 920], "ζ = 1": [37, 53, 100, 129, 131, 133, 156, 177, 183, 195, 215, 227, 252, 269, 285, 291, 294, 302, 317, 352, 386, 428, 434, 451, 464, 468, 525, 592, 723, 743, 772, 838, 849, 904, 922, 930]}, "(0, 0, ζ)": {"ζ = 0": [-16, 0, 0, 0, 124, 158, 159, 170, 176, 197, 206, 234, 271, 277, 284, 290, 309, 333, 360, 368, 371, 391, 411, 427, 447, 492, 528, 579, 743, 746, 750, 773, 866, 889, 936, 940], "ζ = 1/4*": [-44, 41, 48, 58, 122, 140, 142, 171, 194, 210, 213, 238, 266, 272, 278, 290, 306, 336, 353, 369, 370, 391, 411, 427, 446, 493, 529, 581, 744, 746, 750, 773, 868, 888, 936, 941], "ζ = 1/2": [-58, 63, 79, 88, 111, 115, 128, 184, 195, 221, 225, 246, 257, 262, 273, 293, 302, 339, 347, 368, 370, 390, 412, 427, 446, 493, 530, 583, 744, 747, 749, 772, 871, 888, 937, 943]}}, "density_of_states": {"bin_width_cm-1": 50, "percent_of_modes": [1, 6, 9, 9, 9, 11, 8, 8, 6, 6, 3, 3, 0, 0, 4, 4, 4, 2, 8, 0], "percent_imaginary": 0.5}, "mean_frequency_cm-1": null, "zero_point_energy_meV_per_atom": null, "vibrational_entropy_J_per_K_mol_atoms": null, "isochoric_heat_capacity_J_per_K_mol_atoms": null}, "structure": {"cell": {"a": 7.975, "b": 5.482, "c": 7.028, "beta": 92.34}, "sites": [["Ca", "2a", 0, 0, 0], ["V", "2c", 0, 0, 0.5], ["As", "4i", 0.3671, 0, 0.7253], ["O", "4i", 0.2302, 0, 0.5328], ["O", "4i", 0.2872, 0, 0.9373], ["O", "8j", 0.0147, 0.2426, 0.2936]], "relaxed_in": "r²SCAN+U (U = 1 eV on V)", "starting_structure": "a calculated one from the Alexandria database"}, "ground_state": {"method": "r²SCAN+U", "program": "our DFT code", "energy_above_hull_meV_per_atom": 42, "magnetic_order": "antiferromagnetic"}, "notes_on_the_results": {"notes": ["There are imaginary modes at 3 of the 8 wavevectors that were calculated. The lowest calculated mode is 58i cm⁻¹ at q = (0, 0, 1/2). It has 57% of its kinetic energy on O and 43% on Ca, and moves the atoms mostly along b. So the crystal would distort at 0 K, unless zero-point motion prevents it. Heat can make such a structure stable, which harmonic phonons can't show.", "The sums over the modes don't count as values, since they need every mode to be real. With every imaginary mode, which is 0.5% of all, taken as a real one of the same size, the sums over the zone give a mean frequency of 404 cm⁻¹, a zero-point energy of 75.2 meV per atom, and at 298 K an entropy of 18.7 and a heat capacity of 18.0 J/(K·mol of atoms). The lowest gap in the spectrum runs from 599 to 721 cm⁻¹.", "The forces are those of its calculated antiferromagnetic order at 0 K."]}, "run_times": {"this_property": ["Our DFT code, r²SCAN+U single point, 178 runs (spin-polarised): from 22 s (24 atoms, 96 k-points) to 2.4 min (48 atoms, 48 k-points) on 16 vCPUs, summing to 3.2 h.", "Our DFT code, PBEsol+U single point, 3 runs (24 atoms, spin-polarised): from 11 s (45 k-points) to 22 s (140 k-points) on 16 vCPUs (Intel Xeon), summing to 46 s.", "Our DFT code, PBEsol+U single point, 2 runs (24 atoms, 24 k-points, spin-polarised, light settings): 17 s each on 4 vCPUs (Intel Xeon).", "Our DFT code, PBEsol+U search for the lowest filling of the orbitals, 2 runs (24 atoms, 12 k-points, spin-polarised, light settings): 11 to 38 s each on 4 vCPUs (Intel Xeon).", "Our DFT code, PBEsol+U relaxation (24 atoms, 45 k-points, spin-polarised, 9 steps): 40 s on 16 vCPUs (Intel Xeon).", "Our DFT code, PBEsol+U single point with band energies, 3 runs (24 atoms, 140 k-points, spin-polarised): from 21 s (bands at 15 k-points) to 45 s (bands at 68 k-points) on 16 vCPUs (Intel Xeon), summing to 1.7 min.", "Our DFT code, PBEsol+U DFPT permittivity and Born charges with their ground state (24 atoms, 54 k-points, further k-points of its own for the field's response, spin-polarised): 2.2 min on 16 vCPUs (Intel Xeon).", "phonopy, phonon spectrum and thermal properties from given force constants (12 atoms): 7 s on 4 vCPUs (AMD EPYC).", "phonopy, phonon density of states from given force constants (12 atoms): 4 s on 4 vCPUs (AMD EPYC).", "phonopy, phonon dispersion from given force constants (12 atoms): 2 s on 4 vCPUs (AMD EPYC).", "Together these used 54 vCPU-hours."]}}